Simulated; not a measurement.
{"material": "amorphous SiO₂/largely crystalline HfO₂ with an oxide layer of 75% Lu and 25% P", "family": "dipole layers between amorphous silica and largely crystalline hafnia", "design": {"dopant": "Lu", "codopant": "P", "share": 25}, "added_cations_1e14_per_cm2": {"Lu": 5.44, "P": 1.81}, "method": "Learned potentials made this structure. NEP89 quenched the two films, and PET-MAD relaxed them, and then, with every mass set to 25 u, melted the middle of the stack at 5000 K, held it at 3200 K for 4.5 ps, cooled it to 1400 K in 9 ps and then to 100 K, and relaxed it. r²SCAN at 500 eV (PAW, Γ point, dipole correction) then relaxed it for up to 12 steps, towards 0.12 eV/Å. Atoms tagged 0 stayed where the potentials put them, and those tagged 2 moved as one body. The undoped stacks' and crystalline oxides' values were calculated beforehand in the DFT code, with the same PAW files. A threshold shift is the vacuum step of a blank, which is the same stack with a layer of HfO₂, less this stack's. In trials with P alone, no chain of bonds joined the silica to the hafnia in 3 of 16 cells. The shift of such a cell is that of two separate faces with the oxide between them, and not of a bonded gate stack.", "check_against_measurements": "This method missed its check: for six elements, differences between mean shifts were 0.32 V off, where 0.25 was allowed and predicting no change gives 0.44. That supports a large change's direction, and not its size. The other quantities are unchecked. No measured shift was compared for Lu. No measured shift was compared for P.", "limits": "There is no silicon channel, gate metal or fixed charge, and the layer was put at the interface by hand. The potentials have no explicit long-range electrostatics. PET-MAD's energies favour large dipoles more than r²SCAN's do, so it probably exaggerates differences between layers. The slab's free faces can set its gap. The melt's height is fixed by an assumed volume for each oxide, which the added thickness mostly repeats.", "note": "This is one small glass. Its step scatters from glass to glass by 0.6 to 1.2 V, depending on the layer, so only the mean of many is a prediction. A state's shares are as the DFT code divides it among the atoms, and another division would give other shares.", "zero_of_the_shifts": "The blank only adds HfO₂ to HfO₂, which should shift nothing, yet its vacuum step lies 0.26 ± 0.05 V from that of the stack with no layer, for an unknown cause. So the zero of these shifts is unsure by about that much, and those from the blank were mostly more negative than the measured ones.", "threshold_shift_of_all_cells_V": {"mean": -0.301, "standard_error": 0.088, "cells": 125, "mean_from_the_stack_with_no_layer": -0.046}, "r2SCAN": {"vacuum_step_hafnia_less_silica_eV": -2.134, "slab_gap_eV": 3.843, "highest_filled_state_shares": {"Si": 0.01, "O": 0.91, "Hf": 0.02, "Lu": 0.06, "P": 0.0}, "lowest_empty_state_shares": {"Si": 0.0, "O": 0.41, "Hf": 0.59, "Lu": 0.0, "P": 0.0}, "threshold_shift_V": 0.282, "largest_force_left_eV_per_angstrom": 0.101, "dopants": {"Lu": {"effective_coordination_number": 5.09, "oxygen_bond_angstrom": 2.197, "share_of_its_oxygens_on_Si": 0.43, "share_of_its_oxygens_on_Hf": 0.57}, "P": {"effective_coordination_number": 3.93, "oxygen_bond_angstrom": 1.535, "share_of_its_oxygens_on_Si": 0.0, "share_of_its_oxygens_on_Hf": 0.43}}, "Si_O_Si_bridges": 41, "oxygens_on_one_Si": 14, "O_O_bonds": 0}, "structure_from_the_learned_potentials": {"cell_angstrom": [10.5, 10.5, 29.0], "elements": "Si Si Si O O O O O Si O O O O O O O O O Si O Si O O O Si O O O O O Si O Si O O Si Si O Si Si Si O O O Si O O O Si O O Si O Si Si O O O O O O O O Si O O O Si Si O Si Si Hf O O Hf Hf O Hf O O O O O O Hf O Hf O Hf Hf O O Hf Hf O O O O Hf O O Hf O O O O Hf Hf Hf O Hf O O O O O Hf O O O O O Hf O Hf Hf O Hf O O O Hf O Hf O O O O O Hf O O O Lu O P O Lu O O O Lu O Lu P O O O O O O Lu O O Lu", "tags": "1010001100100101101101001010101101011000111101100110110100011001010110001221222122211212222212121222111211211122111121211121212211112222212111211111111111111111111111", "positions_angstrom": [[5.176, 6.869, 10.937], [5.356, 6.507, 5.72], [5.7, 1.299, 8.953], [4.18, 5.397, 5.559], [1.628, 4.806, 5.488], [1.114, 8.47, 7.654], [4.976, 1.694, 10.342], [5.593, 2.139, 12.825], [8.049, 5.33, 5.932], [6.78, 2.412, 8.385], [0.352, 1.4, 12.441], [6.089, 2.103, 5.868], [2.906, 4.525, 7.784], [3.198, 1.393, 12.259], [0.042, 10.028, 5.856], [8.926, 3.028, 11.496], [4.104, 7.068, 12.118], [6.75, 5.894, 5.127], [3.286, 5.532, 9.077], [6.47, 7.424, 11.829], [1.043, 8.726, 6.062], [5.391, 8.014, 9.714], [2.514, 9.02, 5.503], [9.442, 9.755, 8.188], [0.456, 1.708, 9.352], [4.476, 9.098, 7.406], [1.38, 7.202, 11.94], [7.927, 3.803, 6.441], [1.851, 9.76, 12.218], [8.487, 1.21, 6.637], [9.794, 4.088, 10.59], [1.74, 1.109, 10.145], [0.017, 8.71, 8.812], [6.701, 3.12, 15.525], [3.513, 2.834, 5.847], [1.8, 0.794, 11.748], [8.19, 2.488, 15.792], [0.571, 7.324, 5.402], [4.574, 1.642, 6.22], [4.758, 7.742, 8.24], [4.786, 1.165, 11.864], [9.668, 1.031, 10.089], [6.51, 10.446, 9.215], [5.244, 10.078, 12.067], [0.358, 5.767, 5.841], [0.363, 3.282, 9.661], [0.572, 9.073, 10.25], [5.62, 6.753, 7.303], [9.351, 6.058, 8.367], [2.221, 5.333, 10.27], [8.953, 4.977, 9.52], [4.083, 9.208, 5.826], [4.739, 5.575, 9.964], [1.582, 5.636, 11.746], [9.804, 0.37, 7.06], [9.613, 7.412, 9.158], [4.896, 7.964, 5.101], [0.142, 5.61, 7.462], [4.504, 1.344, 7.824], [8.239, 0.386, 12.155], [2.347, 5.001, 13.018], [0.369, 1.413, 7.764], [4.37, 0.25, 5.402], [2.551, 4.418, 14.531], [9.456, 5.36, 5.105], [0.094, 4.987, 11.656], [3.315, 7.041, 8.407], [0.722, 8.649, 11.834], [9.324, 1.445, 11.621], [8.207, 6.273, 7.253], [3.06, 4.377, 6.16], [7.349, 2.369, 6.849], [5.1, 8.067, 13.614], [9.901, 5.234, 23.843], [6.404, 8.041, 23.898], [6.923, 7.893, 16.402], [1.154, 9.192, 23.467], [9.903, 10.484, 23.844], [8.151, 3.941, 23.472], [1.506, 4.215, 18.812], [1.153, 7.722, 22.077], [1.151, 5.197, 21.885], [2.901, 5.234, 23.838], [4.741, 0.48, 15.253], [7.129, 4.052, 19.177], [2.903, 1.358, 22.368], [9.411, 3.954, 18.582], [8.155, 9.191, 23.471], [6.399, 2.791, 23.899], [6.402, 1.355, 22.374], [1.152, 3.942, 23.466], [8.15, 2.47, 22.085], [4.53, 4.416, 18.487], [2.903, 6.608, 22.368], [0.224, 4.343, 16.975], [4.661, 10.447, 21.886], [3.054, 6.425, 20.304], [2.903, 8.044, 23.894], [4.658, 5.198, 21.887], [4.653, 3.942, 23.469], [10.043, 9.221, 19.57], [2.709, 1.278, 20.211], [1.65, 9.624, 19.834], [8.153, 7.721, 22.082], [10.24, 6.226, 17.78], [9.448, 3.561, 15.619], [8.152, 5.194, 21.888], [4.718, 7.433, 19.502], [10.215, 8.239, 17.67], [1.193, 2.104, 19.075], [4.655, 7.722, 22.08], [9.9, 1.356, 22.371], [0.919, 2.428, 17.06], [8.147, 1.92, 17.306], [8.89, 8.637, 16.107], [6.257, 6.136, 20.217], [8.152, 10.445, 21.889], [8.302, 5.69, 18.856], [6.402, 5.232, 23.845], [9.979, 1.728, 20.122], [6.108, 8.777, 20.122], [9.794, 6.389, 20.3], [1.151, 10.447, 21.884], [8.155, 2.264, 19.202], [9.906, 8.043, 23.894], [8.091, 9.164, 20.039], [4.656, 9.192, 23.469], [1.15, 2.471, 22.077], [1.166, 5.968, 19.664], [3.314, 9.568, 16.736], [6.181, 2.081, 20.276], [8.17, 7.854, 18.459], [6.404, 6.605, 22.372], [4.653, 2.472, 22.079], [9.902, 6.606, 22.37], [6.403, 10.482, 23.847], [2.904, 10.484, 23.837], [2.406, 2.792, 14.476], [2.9, 2.794, 23.892], [5.223, 7.101, 17.665], [5.402, 4.106, 20.11], [1.204, 0.215, 18.335], [9.903, 2.793, 23.896], [7.5, 0.28, 19.222], [6.938, 9.476, 10.961], [5.671, 6.85, 15.098], [4.64, 10.46, 16.66], [1.255, 8.288, 16.176], [5.454, 5.158, 16.635], [3.595, 9.154, 19.598], [4.098, 4.535, 15.06], [3.25, 8.513, 14.519], [0.632, 1.783, 15.033], [1.438, 7.806, 18.849], [8.704, 9.727, 14.163], [2.313, 9.169, 15.54], [6.794, 8.935, 14.416], [4.494, 1.042, 17.713], [7.477, 5.905, 16.994], [5.824, 9.57, 17.066], [8.884, 1.256, 14.897], [1.498, 5.022, 15.594], [5.143, 0.202, 19.606], [1.619, 10.431, 15.035], [9.911, 8.784, 12.728], [4.839, 2.504, 14.626]]}, "structure_after_r2SCAN": {"cell_angstrom": [10.5, 10.5, 29.0], "elements": "Si Si Si O O O O O Si O O O O O O O O O Si O Si O O O Si O O O O O Si O Si O O Si Si O Si Si Si O O O Si O O O Si O O Si O Si Si O O O O O O O O Si O O O Si Si O Si Si Hf O O Hf Hf O Hf O O O O O O Hf O Hf O Hf Hf O O Hf Hf O O O O Hf O O Hf O O O O Hf Hf Hf O Hf O O O O O Hf O O O O O Hf O Hf Hf O Hf O O O Hf O Hf O O O O O Hf O O O Lu O P O Lu O O O Lu O Lu P O O O O O O Lu O O Lu", "tags": "1010001100100101101101001010101101011000111101100110110100011001010110001221222122211212222212121222111211211122111121211121212211112222212111211111111111111111111111", "positions_angstrom": [[5.134, 6.896, 10.919], [5.356, 6.507, 5.72], [5.698, 1.302, 8.935], [4.18, 5.397, 5.559], [1.628, 4.806, 5.488], [1.114, 8.47, 7.654], [4.948, 1.708, 10.301], [5.625, 2.183, 12.742], [8.049, 5.33, 5.932], [6.78, 2.412, 8.385], [0.324, 1.498, 12.378], [6.089, 2.103, 5.868], [2.906, 4.525, 7.784], [3.209, 1.411, 12.254], [0.042, 10.028, 5.856], [8.871, 3.091, 11.455], [4.013, 7.26, 12.006], [6.75, 5.894, 5.127], [3.256, 5.544, 9.064], [6.428, 7.421, 11.818], [1.043, 8.726, 6.062], [5.426, 8.006, 9.687], [2.514, 9.02, 5.503], [9.442, 9.755, 8.188], [0.462, 1.76, 9.33], [4.476, 9.098, 7.406], [1.248, 7.275, 11.951], [7.927, 3.803, 6.441], [1.777, 9.831, 12.201], [8.487, 1.21, 6.637], [9.768, 4.132, 10.569], [1.751, 1.18, 10.128], [0.017, 8.71, 8.812], [6.636, 3.434, 15.312], [3.513, 2.834, 5.847], [1.792, 0.858, 11.723], [8.146, 2.833, 15.506], [0.571, 7.324, 5.402], [4.574, 1.642, 6.22], [4.758, 7.742, 8.24], [4.795, 1.191, 11.82], [9.667, 1.08, 10.047], [6.505, 10.447, 9.194], [5.25, 10.099, 11.994], [0.358, 5.767, 5.841], [0.342, 3.331, 9.64], [0.58, 9.136, 10.216], [5.62, 6.753, 7.303], [9.351, 6.058, 8.367], [2.104, 5.452, 10.178], [8.908, 4.999, 9.51], [4.083, 9.208, 5.826], [4.676, 5.572, 10.002], [1.514, 5.736, 11.667], [9.804, 0.37, 7.06], [9.627, 7.408, 9.17], [4.896, 7.964, 5.101], [0.142, 5.61, 7.462], [4.504, 1.344, 7.824], [8.16, 0.496, 12.038], [2.409, 5.116, 12.846], [0.369, 1.413, 7.764], [4.37, 0.25, 5.402], [2.572, 4.642, 14.385], [9.456, 5.36, 5.105], [0.058, 5.015, 11.652], [3.315, 7.041, 8.407], [0.645, 8.736, 11.799], [9.284, 1.525, 11.549], [8.207, 6.273, 7.253], [3.06, 4.377, 6.16], [7.349, 2.369, 6.849], [5.032, 8.291, 13.45], [9.913, 5.636, 23.518], [6.416, 8.443, 23.574], [6.887, 8.178, 16.198], [1.166, 9.594, 23.143], [9.915, 10.886, 23.52], [8.163, 4.343, 23.147], [1.483, 4.562, 18.506], [1.165, 8.124, 21.752], [1.163, 5.6, 21.56], [2.913, 5.636, 23.514], [4.729, 0.589, 14.956], [7.045, 4.412, 18.742], [2.915, 1.76, 22.044], [9.381, 4.327, 18.357], [8.166, 9.593, 23.147], [6.411, 3.193, 23.575], [6.414, 1.757, 22.049], [1.164, 4.344, 23.142], [8.162, 2.872, 21.761], [4.44, 4.69, 18.244], [2.915, 7.01, 22.044], [0.13, 4.698, 16.688], [4.673, 10.849, 21.562], [3.066, 6.8, 19.992], [2.915, 8.446, 23.57], [4.67, 5.6, 21.562], [4.665, 4.344, 23.144], [10.039, 9.587, 19.321], [2.728, 1.67, 19.9], [1.648, 9.993, 19.539], [8.165, 8.123, 21.758], [10.227, 6.572, 17.514], [9.364, 3.933, 15.32], [8.164, 5.597, 21.564], [4.724, 7.826, 19.236], [10.18, 8.581, 17.44], [1.186, 2.476, 18.763], [4.667, 8.124, 21.756], [9.912, 1.758, 22.047], [0.792, 2.773, 16.789], [8.164, 2.271, 17.024], [8.849, 9.008, 15.939], [6.286, 6.498, 19.915], [8.164, 10.848, 21.564], [8.265, 6.062, 18.62], [6.414, 5.634, 23.521], [9.977, 2.103, 19.826], [6.111, 9.167, 19.856], [9.815, 6.77, 20.0], [1.163, 10.849, 21.56], [8.143, 2.648, 18.901], [9.918, 8.446, 23.57], [8.082, 9.565, 19.757], [4.668, 9.594, 23.145], [1.162, 2.873, 21.753], [1.176, 6.324, 19.346], [3.245, 9.82, 16.513], [6.189, 2.448, 19.966], [8.142, 8.19, 18.232], [6.416, 7.008, 22.048], [4.665, 2.874, 21.755], [9.914, 7.009, 22.046], [6.415, 10.884, 23.523], [2.916, 10.886, 23.513], [2.415, 3.014, 14.354], [2.912, 3.196, 23.568], [5.263, 7.358, 17.457], [5.394, 4.46, 19.81], [1.198, 0.57, 18.04], [9.915, 3.196, 23.572], [7.496, 0.658, 18.905], [6.989, 9.442, 10.885], [5.592, 7.098, 14.949], [4.566, 10.7, 16.4], [1.173, 8.553, 15.926], [5.518, 5.384, 16.408], [3.59, 9.532, 19.301], [4.107, 4.759, 14.905], [3.168, 8.749, 14.315], [0.58, 2.062, 14.781], [1.43, 8.177, 18.572], [8.645, 9.996, 14.02], [2.241, 9.428, 15.314], [6.77, 9.141, 14.269], [4.407, 1.388, 17.336], [7.537, 6.242, 16.71], [5.731, 9.858, 16.945], [8.815, 1.593, 14.622], [1.492, 5.303, 15.372], [5.15, 0.578, 19.252], [1.568, 10.71, 14.832], [9.784, 8.918, 12.604], [4.762, 2.683, 14.47]]}, "run_times": ["melt and quench of 2 cells with the learned potential PET-MAD, 64 runs (166 atoms): 4,031 to 7,036 s each on 4 vCPUs (AMD EPYC).", "r²SCAN relaxation, 126 runs (166 atoms): 109 to 1,159 s each on 16 vCPUs (AMD EPYC, Intel Xeon).", "HSE06 single point, 4 runs (166 atoms): 487 to 1,197 s each on 16 vCPUs (AMD EPYC, Intel Xeon)."]}